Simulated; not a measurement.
{"formula": "PdSnSb", "space_group": "P2_1/c", "property": "Mössbauer parameters", "of": {"nucleus": "119Sn"}, "method": {"name": "r²SCAN", "program": "dft", "known_error": "In our tests its isomer shifts missed 27 measured ones by 0.12 mm/s on average, and its splittings were typically a quarter off, and too large for tin(II)."}, "notes": ["The parameters are for atoms at rest. Velocities are for the γ ray of 23.87 keV. The splitting has the sign of eQVzz, for the excited level's tabulated quadrupole moment Q of −132 mb (Stone, IAEA, INDC(NDS)-0833, 2021).", "The isomer shift is against CaSnO₃ or SnO₂, from the density at the nucleus by a straight line that is fitted to the measured shifts of 27 sites. How well it ranks similar crystals hasn't been tested.", "Spin–orbit coupling is left out, which can move the gradients at and beside Sn and Sb. In our tests it moved some heavy elements' by next to nothing, and Bi's in Bi₂Se₃ by over half.", "Where the asymmetry is near 1, the signs and Vzz's axis say little."], "structure": {"cell": {"a": 6.795, "b": 6.755, "c": 6.906, "beta": 119.58}, "sites": [["Pd", "4e", 0.2409, 0.0038, 0.0076], ["Sn", "4e", 0.1577, 0.6424, 0.823], ["Sb", "4e", 0.3422, 0.1317, 0.6936]], "relaxed_in": "r²SCAN", "starting_structure": "a guess, made by putting other elements into another crystal's structure, and relaxing or resizing it with learned potentials"}, "values": {"sites": {"Sn": {"isomer_shift_mm_per_s": 2.29, "quadrupole_splitting_mm_per_s": -1.56, "Vzz_1e21_V_per_m2": 16.6, "asymmetry": 0.92, "Vzz_axis": "along a"}}}, "ground_state": {"method": "r²SCAN", "program": "dft", "energy_above_hull_meV_per_atom": 0, "magnetic_order": "none"}, "notes_on_the_results": {"notes": ["By Löwdin's projections, Sn's valence shell holds 1.56 s and 2.45 p electrons, of which the p orbital along the axis of Vzz holds 0.71 electrons, and the two across it 0.87 each on average. These counts move charge from anions to cations, so they compare only between sites with like neighbours, and to about 0.03 electron. In our tests an imbalance of under 0.2 electron followed the gradient poorly. In a few test crystals an s electron was worth about +3.6 mm/s of shift, and a p electron −0.4."]}, "run_times": {"this_property": ["r²SCAN single point with electric field gradients, 2 runs (12 atoms): 12 s (300 k-points) and 33 s (720 k-points) on 16 vCPUs.", "r²SCAN single point (12 atoms, 300 k-points): 26 s on 16 vCPUs (AMD EPYC).", "Together these used 19 vCPU-minutes."]}}